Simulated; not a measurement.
{"formula": "C14H9IN4O2", "space_group": "P2_1", "property": "orbital make-up of the electronic states", "method": {"name": "r²SCAN+rVV10, with Löwdin's projections of the states", "program": "our DFT code", "known_error": "In our tests on 61 crystals, our DFT code and VASP agreed within 0.05 eV on a centre and 1 point on a share nine times in ten, but another choice of orbitals often changes a share by 10 to 60% of itself, and typically moves a centre by 0.1 eV, or by 0.3 for an early metal's d and 0.7 for a metal's p."}, "notes": ["Our DFT code projects the states on free atoms' orbitals, made orthogonal by Löwdin's method, and our own script averages over energy, so counts and shares are approximate.", "A shell's centre is the mean energy of the middle 80% of its filled states, over all its element's atoms, and its marks are the means around their 10% and 90% points. Its count includes its share of the bonds, so a formally empty shell has one too.", "Energies are from the valence-band top, and states are counted down to −12 eV. A shell may have gaps between its marks, so its centre is a mean and needn't be a level. Weight in a distant band can pull a mark far out, and the centre too.", "The shares of the highest filled and the lowest empty state are means over any states that are degenerate with them. Those within 0.3 eV can differ, since a flatter band nearby can outweigh that state.", "The rest of the states lies in shells that aren't named, such as most elements' outer s, or in no orbital, as between the atoms.", "These states are calculated without spin–orbit coupling, which would split I 5p."], "caution": "Some of these results are doubtful; see the notes after them.", "structure": {"cell": {"a": 5.457, "b": 10.958, "c": 11.005, "beta": 95.35}, "sites": [["C", "2a", -0.0034, 0, 0.0172], ["C", "2a", 0.0283, 0.6758, 0.4817], ["C", "2a", 0.0542, 0.4499, 0.0982], ["C", "2a", 0.0387, 0.304, 0.696], ["C", "2a", 0.0905, 0.7112, 0.3676], ["C", "2a", 0.0801, 0.1628, 0.2498], ["C", "2a", 0.0965, 0.9776, 0.8106], ["C", "2a", 0.1562, 0.2368, 0.4643], ["C", "2a", 0.1935, 0.0809, 0.0438], ["C", "2a", 0.2271, 0.3642, 0.6447], ["C", "2a", 0.2434, 0.1265, 0.1684], ["C", "2a", 0.2804, 0.3324, 0.5278], ["C", "2a", 0.2866, 0.061, 0.8331], ["C", "2a", 0.3308, 0.1144, 0.9475], ["H", "2a", -0.0082, 0.329, 0.7861], ["H", "2a", 0.0636, 0.9373, 0.7206], ["H", "2a", 0.1183, 0.6701, 0.7585], ["H", "2a", 0.12, 0.4779, 0.9112], ["H", "2a", 0.119, 0.5998, 0.5298], ["H", "2a", 0.2099, 0.3891, 0.1161], ["H", "2a", 0.236, 0.6636, 0.3265], ["H", "2a", 0.3293, 0.4377, 0.6919], ["H", "2a", 0.3972, 0.0856, 0.7603], ["O", "2a", 0.3665, 0.9483, 0.4654], ["O", "2a", 0.4058, 0.4362, 0.3627], ["N", "2a", 0.225, 0.1956, 0.351], ["N", "2a", 0.4552, 0.4098, 0.4705], ["N", "2a", 0.4655, 0.1785, 0.3351], ["N", "2a", 0.4758, 0.137, 0.2255], ["I", "2a", 0.4125, 0.7584, 0.0374]], "relaxed_in": "r²SCAN+rVV10", "starting_structure": "a measured one from the Crystallography Open Database"}, "values": {"filled_shells": {"C 2p": {"electrons_per_atom": 2.8, "centre_eV": -5.15, "lower_mark_eV": -9.9, "upper_mark_eV": -1.4}, "H 1s": {"electrons_per_atom": 0.7, "centre_eV": -6.23, "lower_mark_eV": -10.1, "upper_mark_eV": -3.6}, "O 2p": {"electrons_per_atom": 4.3, "centre_eV": -4.25, "lower_mark_eV": -9.0, "upper_mark_eV": -1.9}, "N 2p": {"electrons_per_atom": 2.8, "centre_eV": -5.66, "lower_mark_eV": -10.6, "upper_mark_eV": -1.6}, "I 5p": {"electrons_per_atom": 4.9, "centre_eV": -1.58, "lower_mark_eV": -4.3, "upper_mark_eV": -0.3}}, "shares_within_0.3_eV_of_the_valence_band_top_percent": {"C 2p": 48, "I 5p": 45, "N 2p": 5, "the rest": 1}, "shares_within_0.3_eV_of_the_conduction_band_bottom_percent": {"O 2p": 44, "N 2p": 29, "C 2p": 24, "the rest": 3}, "shares_of_the_highest_filled_state_percent": {"C 2p": 49, "I 5p": 43, "N 2p": 7, "the rest": 1}, "shares_of_the_lowest_empty_state_percent": {"O 2p": 42, "N 2p": 28, "C 2p": 26, "the rest": 3}}, "ground_state": {"method": "r²SCAN+rVV10", "program": "our DFT code", "energy_above_hull_meV_per_atom": 423, "magnetic_order": "none"}, "notes_on_the_results": {"notes": ["What a shell has below the lowest energy that is counted, as in the 2s bands of N, O and F, is left out, so its count can be short. That limit may run through a band here, so the marks and centres of H 1s and N 2p may depend on it.", "The remaining notes are on the crystal's structure and ground state.", "Its volume ends 6% smaller than in the measured structure from which it began. The calculation leaves out thermal and zero-point expansion.", "In our tests on crystals of molecules, so narrow a gap in r²SCAN+rVV10 was typically 25 to 40% narrower than HSE06's, which may itself be too narrow."]}, "run_times": {"this_property": ["Our DFT code, r²SCAN+rVV10 single point with density of states (60 atoms, 45 k-points, 250-point k-mesh for the density of states): 3.7 min on 16 vCPUs (Intel Xeon)."]}}